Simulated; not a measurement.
{"formula": "ErMoO4Cl", "space_group": "C2/m", "property": "quasiparticle band gap", "method": {"name": "G₀W₀ from r²SCAN, without phonons or spin–orbit coupling", "program": "our DFT code", "known_error": "In our tests on 47 oxides of early transition metals, G₀W₀ from r²SCAN was nearly always too wide: by 0.3 eV on average against ten band gaps, and by 1.2 against 37 edges of absorption. With Ti, V or Cr that is probably partly because our basis is incomplete."}, "notes": ["The 4f electrons of Er are held in the core, so this is the gap between the other bands, and any 4f level inside it is missed. There is no harder PAW file with that core, so every run has the usual one for Er.", "Excitons absorb light below this gap: by some tens of meV in a covalent semiconductor, by up to several tenths of an eV in an oxide, and by 1 to 4 eV where molecular ions or separate groups, such as NO₂⁻ or VO₄³⁻, hold them.", "Our DFT code gives the quasiparticle levels, and our own scripts extrapolate them in plane waves and k-points and interpolate them onto a denser mesh of k-points.", "Coordinates of k are in the reciprocal axes of the conventional cell.", "The remaining notes are on the crystal's structure and ground state.", "Er is calculated as trivalent, with its 4f electrons held in the core, so their moment and levels are left out. Its PAW file is pslibrary's, regenerated with an added f projector that was set by agreement with VASP."], "values": {"band_gap_eV": 5.41, "gap_type": "indirect", "valence_top_at": "zone-boundary point k = (0.5, 0.5, 0)", "conduction_bottom_at": "zone-boundary point k = (0, 0, 0.5)", "least_direct_gap_eV": 5.73, "least_direct_gap_at": "zone-boundary point k = (0, 0, 0.5)", "numerical_error_eV": 0.06, "quasiparticle_weight_at_valence_top": 0.8, "quasiparticle_weight_at_conduction_bottom": 0.8, "gap_between_the_same_states_in_r²SCAN_eV": 2.91, "gap_between_the_same_states_with_bare_exchange_eV": 12.0}, "structure": {"cell": {"a": 10.157, "b": 7.162, "c": 6.785, "beta": 107.41}, "sites": [["Er", "4i", 0.2229, 0, 0.1105], ["Mo", "4i", 0.3626, 0, 0.7314], ["O", "4i", 0.2954, 0, 0.4636], ["O", "4i", 0.4569, 0, 0.1989], ["O", "8j", 0.2006, 0.309, 0.1534], ["Cl", "4i", 0.0093, 0, 0.7645]], "relaxed_in": "r²SCAN", "starting_structure": "a calculated one from the Materials Project"}, "ground_state": {"method": "r²SCAN", "program": "our DFT code", "energy_above_hull_meV_per_atom": 0, "band_gap_eV": 2.91, "magnetic_order_without_4f_moments": "none"}, "notes_on_the_results": {"notes": ["On 32 k-points, with the screening and the empty bands cut off at 100 eV, G₀W₀'s gap is an unconverged 5.46 eV. Extrapolating the mesh, from 16 and 32 points, changes that by 0.00 eV. Extrapolating the basis, by runs with harder PAW files and cutoffs of up to 260 eV on a coarser mesh, and by a remainder that is fitted to higher cutoffs in small cells, changes it by −0.04 eV. The numerical error is about ±0.06 eV, mostly from the basis."]}, "run_times": {"this_property": ["Our DFT code, G₀W₀@r²SCAN quasiparticle energies with their ground state, 3 runs (14 atoms): from 24 s (6 k-points, 591 bands, 100 eV screening cutoff) to 53 s (16 k-points, 591 bands, 100 eV screening cutoff) on 4 vCPUs (Intel Xeon), summing to 2.0 min.", "Our DFT code, G₀W₀@r²SCAN quasiparticle energies with their ground state, 3 runs (14 atoms): from 24 s (6 k-points, 1,189 bands, 165 eV screening cutoff) to 61 s (6 k-points, 2,298 bands, 260 eV screening cutoff) on 16 vCPUs, summing to 1.9 min.", "Our DFT code, r²SCAN single point with band energies (14 atoms, 48 k-points, bands at 13 k-points): 13 s on 4 vCPUs (Intel Xeon).", "Together these used 39 vCPU-minutes."]}}